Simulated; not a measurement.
{"formula": "PdPtSe2", "space_group": "P-4m2", "property": "relaxed structure and formation energy", "method": {"name": "r²SCAN", "program": "our DFT code", "known_error": "On compounds other than oxides and halides in our tests, it missed measured formation enthalpies by 0.06 eV per atom and volumes by 1.6% on average. Its competing phases and elements may have used any of our builds. Put on one zero, their energies agreed within 0.13 meV per atom in nine of ten, but about one magnetic run in fifty ended in another state."}, "notes": ["A learned potential took the relaxation's first steps, and DFT finished it. No distortion of lower symmetry was looked for, except any that an order of spins or orbitals brings, so the crystal may be unstable against one.", "The values with spin–orbit coupling rest on a further run, with no atom moved. All the others leave it out. In our tests on six compounds, our DFT code and VASP differed by 0.01 eV per atom on average in the coupling's effect on the formation energy.", "The hull is built from a list of measured and predicted phases of these elements, in the same method. Most of those were relaxed by a learned potential and then loosely by DFT, which in a few left the potential's cell as it was.", "In our tests the cohesive energies of 22 transition metals missed by 0.4 eV per atom on average, and a compound carries its elements' errors in proportion.", "The states at the Fermi level are averaged over about 0.1 eV.", "A label such as Se1 counts that element's sites, in the structure's order.", "The formation energy is relative to fcc Pd (ferromagnetic in r²SCAN, unlike the real metal; the moments lower that metal by about 10 meV per Pd atom), fcc Pt and trigonal Se.", "Our list of phases has no other structure of this formula, so none was compared."], "structure": {"cell": {"a": 3.671, "c": 12.924}, "sites": [["Pd", "2g", 0, 0.5, 0.1257], ["Pt", "2g", 0, 0.5, 0.6244], ["Se", "1a", 0, 0, 0], ["Se", "1d", 0, 0, 0.5], ["Se", "2e", 0, 0, 0.2514]], "relaxed_in": "r²SCAN", "before_relaxation": {"source": "a calculated one, made by putting other elements into a structure from the Materials Project or the Crystallography Open Database and relaxing it with the learned potential PET-OMat", "space_group": "P-4m2", "cell": {"a": 3.717, "c": 12.946}, "sites": [["Pd", "2g", 0, 0.5, 0.1255], ["Pt", "2g", 0, 0.5, 0.6244], ["Se", "1a", 0, 0, 0], ["Se", "1d", 0, 0, 0.5], ["Se", "2e", 0, 0, 0.2514]]}}, "values": {"formation_energy_eV_per_atom": -0.367, "energy_above_hull_meV_per_atom": 26, "cohesive_energy_eV_per_atom": 4.08, "band_gap_eV": 0.0, "states_at_fermi_level_per_eV_per_atom": 0.12, "unenhanced_sommerfeld_coefficient_mJ_per_K2_per_mol_of_atoms": 0.29, "density_g_per_cm3": 8.76, "volume_Å3_per_atom": 21.77, "magnetic_order": "none", "formation_energy_with_spin_orbit_eV_per_atom": -0.348, "band_gap_with_spin_orbit_eV": 0.0, "states_at_fermi_level_with_spin_orbit_per_eV_per_atom": 0.15, "dimensions_of_bonding": 3, "is_polar": false, "nearest_neighbours_Å": {"Pt–Se": 2.44, "Pd–Se": 2.45}, "neighbours": {"Pd": "4 Se at 2.45 Å [PdSe₄ square, angles 83 to 97°]", "Pt": "4 Se at 2.44 Å [PtSe₄ square, angles 82 to 98°]", "Se1": "4 Pd at 2.45 Å", "Se2": "4 Pt at 2.44 Å", "Se3": "2 Pt at 2.44 Å and 2 Pd at 2.45 Å"}, "shortest_distances_of_other_pairs_Å": {"Pd–Pd": 3.67, "Pt–Pt": 3.67}, "lowest_mixture_of_other_formulas": [{"formula": "PdSe", "space_group": "P4_2/m", "share_of_atoms": 0.5, "formation_energy_eV_per_atom": -0.389, "structure_is_from": "the Materials Project"}, {"formula": "Pt5Se4", "space_group": "P2_1/c", "share_of_atoms": 0.375, "formation_energy_eV_per_atom": -0.375, "structure_is_from": "the Materials Project"}, {"formula": "PtSe2", "space_group": "P-3m1", "share_of_atoms": 0.125, "formation_energy_eV_per_atom": -0.458, "structure_is_from": "the Materials Project"}], "energy_above_that_mixture_meV_per_atom": 26}, "notes_on_the_results": {"notes": ["Through its 4 Se, Pd shares edges with 2 Pd, and corners with 4 Pd (Pd–Se–Pd 116°) and 4 Pt. Through its 4 Se, Pt shares edges with 2 Pt, and corners with 4 Pd and 4 Pt (Pt–Se–Pt 116°).", "No lower state came from starting with parallel spins.", "It has no gap, as the valence and conduction bands overlap, by at least 0.21 eV.", "With spin–orbit coupling it has no gap, as the valence and conduction bands overlap by at least 0.11 eV. Without it there is none, as they overlap by at least 0.21 eV. The two overlaps come from different k-points, so a change in them needn't all be the coupling's."]}, "run_times": {"relaxation_and_ground_state": ["The learned potential PET-MAD, first guess at the structure, which DFT may not use (8 atoms): 11 s on 4 vCPUs (AMD EPYC).", "Our DFT code, r²SCAN single point, 5 runs (8 atoms): from 12 s (196 k-points, light settings) to 22 s (512 k-points) on 4 vCPUs (AMD EPYC), summing to 85 s.", "Our DFT code, r²SCAN relaxation (8 atoms, 196 k-points, 5 steps): 24 s on 4 vCPUs (AMD EPYC).", "Our DFT code, r²SCAN single point with band energies, 2 runs (8 atoms, 256 k-points): 16 s (bands at 141 k-points) and 19 s (bands at 415 k-points) on 16 vCPUs (AMD EPYC).", "Our DFT code, r²SCAN single point with band energies, 2 runs (8 atoms, 256 k-points): 18 s (bands at 18 k-points) and 19 s (bands at 14 k-points) on 4 vCPUs (AMD EPYC).", "Our DFT code, r²SCAN single point with density of states (8 atoms, 128 k-points, 1,024-point k-mesh for the density of states): 31 s on 4 vCPUs (AMD EPYC).", "Our DFT code, r²SCAN+SOC single point with density of states (8 atoms, 128 k-points, 1,024-point k-mesh for the density of states): 24 s on 16 vCPUs (AMD EPYC).", "Our DFT code, r²SCAN+SOC single point with band energies (8 atoms, 128 k-points, bands at 11 k-points): 12 s on 16 vCPUs (AMD EPYC).", "Together these used 31 vCPU-minutes."]}}